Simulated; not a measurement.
{"formula": "NaCeVO5", "space_group": "C2/c", "property": "effective masses", "method": {"name": "r²SCAN without spin–orbit coupling or phonons, as the bare bands' conductivity masses, averaged over each edge's carriers at 300 K", "program": "The DFT code and BoltzTraP2 26.3.1"}, "notes": ["A carrier's mass is the harmonic mean over directions.", "The distance to the next band is the least at one k-point, among the states within 0.1 eV of the edge.", "A density-of-states mass gives the effective density of states at 300 K, and can lie under the conductivity mass where a band isn't parabolic.", "Values are capped at 50 mₑ. A heavier mass is only rough, and the interpolation's noise can make it far too light.", "Coordinates of k are in the reciprocal axes of the conventional cell.", "The remaining notes are on the crystal's structure and ground state.", "In our tests on thirteen oxides of pentavalent V, the gap in r²SCAN was from 13% narrower than the measured one to 30% wider, and more often wider."], "caution": "Some of these results are doubtful; see the notes after them.", "structure": {"cell": {"a": 7.279, "b": 9.37, "c": 7.815, "beta": 112.38}, "sites": [["Na", "4e", 0, 0.3334, 0.25], ["Ce", "4a", 0, 0, 0], ["V", "4e", 0, 0.6725, 0.25], ["O", "4e", 0, 0.0861, 0.25], ["O", "8f", 0.11, 0.2204, 0.638], ["O", "8f", 0.1694, 0.4375, 0.9054]], "relaxed_in": "r²SCAN", "starting_structure": "a calculated one from the Alexandria database"}, "values": {"electron_mass_mₑ": "over 50", "electron_masses_by_direction_mₑ": {"at 5° from [101]": "over 50", "along [10−1]": "over 50", "along b": "over 50"}, "electron_density_of_states_mass_mₑ": 38, "effective_density_of_conduction_states_at_300_K_per_cm3": 5.8e+21, "conduction_bottom_at": "zone-boundary point k = (0, 1, 0)", "distance_to_the_next_conduction_band_eV": 0.0, "hole_mass_mₑ": 2.1, "hole_masses_by_direction_mₑ": {"along c": 0.71, "along b": "over 50", "normal to the bc plane": "over 50"}, "hole_density_of_states_mass_mₑ": 9.8, "effective_density_of_valence_states_at_300_K_per_cm3": 7.7e+20, "valence_top_at": "near k = (0.62, 0, 0.02)", "distance_to_the_next_valence_band_eV": 0.38}, "ground_state": {"method": "r²SCAN", "program": "dft", "energy_above_hull_meV_per_atom": 66, "magnetic_order": "none"}, "notes_on_the_results": {"notes": ["Electrons, whose edge lies at the zone-boundary point k = (0, 1, 0): 130 mₑ at 5° from [101], 220 along [10−1] and 350 along b, with a harmonic mean of 200. Their density-of-states mass, with all bands and valleys, is 37.5 mₑ. At the edge's own wavevector, the next band lies 0.02 eV higher. Among the states within 0.1 eV of the edge, that vertical distance falls to zero.", "The valence band comes within 0.02 eV of its top at the zone-boundary point k = (0, 1, 0) too.", "Holes, whose edge lies at a point near k = (0.62, 0, 0.02): 0.71 mₑ along c, 84 along b and 140 normal to the bc plane, with a harmonic mean of 2.09. Their band comes within 0.02 eV of that edge at the zone-boundary point k = (0, 1, 0), where the gap counts as direct. Their density-of-states mass, with all bands and valleys, is 9.82 mₑ. At the edge's own wavevector, the next band lies 0.59 eV lower. Among the states within 0.1 eV of the edge, that vertical distance falls to about 0.38 eV.", "With spin–orbit coupling the conduction bottom is at Γ, so the electrons' masses may differ from these.", "The conduction band may be cerium's 4f, which r²SCAN misplaces.", "The remaining notes are on the crystal's structure and ground state.", "The crystal's relaxation moved far from the starting structure."], "on_the_method": {"known_error": "We have no test on bands as narrow as its electrons', whose masses depend strongly on the functional, and whose real carriers often hop as small polarons."}}, "run_times": {"this_property": ["r²SCAN single point with band energies, 5 runs (16 atoms, 45 k-points): from 11 s (bands at 72 k-points) to 45 s (bands at 267 k-points) on 16 vCPUs, summing to 1.9 min.", "r²SCAN single point with band energies (16 atoms, 45 k-points, bands at 1 k-point): 13 s on 4 vCPUs (Intel Xeon).", "BoltzTraP2, band interpolation and Boltzmann transport (16 atoms, 13 bands, 596 irreducible k-points): 9 s on 4 vCPUs (Intel Xeon).", "Together these used 32 vCPU-minutes."]}}